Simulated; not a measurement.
{"formula": "NaPu(CO3)2", "space_group": "Pmc2_1", "property": "refractive index and optical absorption", "method": {"name": "r²SCAN by independent particles, moved to HSE06's gap, without excitons, local fields, phonons or spin–orbit coupling", "program": "dft", "known_error": "We have no test on magnets, and in our tests on 54 other crystals with direct gaps over 1.2 eV, it missed the refractive index measured below the gap by 3% on average."}, "notes": ["Spin–orbit coupling, which is left out, splits a partly filled f shell, and may change the gap and this spectrum markedly.", "The onsets share the error of HSE06's gap. We have no test on such magnets, and in our tests on four magnetic dioxides of actinides HSE06 missed the measured gap by 0.3 eV on average.", "The remaining notes are on the crystal's structure and ground state.", "A partly filled 5f shell has several states in r²SCAN, and a calculation can end in one that is up to 0.1 eV per atom above the lowest, with another gap and another ranking of the magnetic orders.", "r²SCAN puts the filled 5f levels of plutonium too high and the empty ones too low, so the real gap may be much wider than r²SCAN's, as it was by 1.5 to 2 eV in our tests of three dioxides.", "The ground state's band edges weren't searched for again with spin–orbit coupling, so its gap with that may be too wide. The ground state's two gaps alone don't show whether spin–orbit coupling has inverted the bands.", "With spin–orbit coupling a gap in r²SCAN is usually too narrow, unless the bands are inverted, so it needn't be nearer the real one than the gap without.", "r²SCAN can choose the wrong magnetic order, or give one to a crystal that really has none."], "caution": "The crystal's structure or ground state is in some doubt; see the notes after the results.", "values": {"refractive_index_at_long_wavelengths": 1.7, "electronic_permittivity": 2.9, "refractive_index_at_589_nm": 1.72, "refractive_index_at_589_nm_by_polarisation": {"along a": 1.77, "along b": 1.75, "along c": 1.65}, "birefringence_at_long_wavelengths": 0.117, "birefringence_at_589_nm": 0.12, "abbe_number": 49, "onset_of_direct_absorption_at_1_per_μm_eV": 3.57, "onset_above_band_gap_eV": 0.24, "onset_of_direct_absorption_at_10_per_μm_eV": 6.27, "direct_absorption_at_589_nm_per_μm": 0, "efficiency_of_an_ideal_solar_cell_0.5_μm_thick_by_direct_absorption_percent": 0.8}, "structure": {"cell": {"a": 5.108, "b": 6.392, "c": 7.092}, "sites": [["Na", "2a", 0, 0.0263, 0], ["Pu", "2b", 0.5, 0.3616, 0.3041], ["C", "2a", 0, 0.4685, 0.9673], ["C", "2b", 0.5, 0.0833, 0.7155], ["O", "2a", 0, 0.354, 0.3823], ["O", "2b", 0.5, 0.2654, 0.6377], ["O", "4c", 0.2208, 0.3806, 0.0034], ["O", "4c", 0.2865, 0.0133, 0.2529]], "relaxed_in": "r²SCAN", "starting_structure": "a guess, made by putting other elements into another crystal's structure, and relaxing or resizing it with learned potentials"}, "ground_state": {"method": "r²SCAN", "program": "dft", "energy_above_hull_meV_per_atom": 0, "magnetic_order": "ferrimagnetic"}, "notes_on_the_results": {"notes": ["Every transition is moved up by 2.63 eV, which makes the least direct gap 3.56 eV, as in HSE06. The band gap in HSE06 is 3.33 eV, and without a phonon or the flip of a spin nothing is absorbed between the two.", "The transition across r²SCAN's least direct gap is forbidden or nearly so: its Kane energy 2|p|²/m is under 0.01 eV. No transition at that point up to 3.0 eV higher has a mean Kane energy of 1 eV.", "The polarisations' onsets lie close together: their spread, from where one reaches 1 per μm to where all do, is 0.06 eV.", "Up to 11 eV, the mean ε₂, smoothed by 0.1 eV, has 5 peaks, of which the lowest in energy and the most prominent are 0.30 at 3.7 eV, 0.92 at 6.5 eV, 0.98 at 7.0 eV and 4.7 at 10.6 eV.", "The shift exceeds the gap that it corrects, so the strength of the absorption near the edge is uncertain. Where that absorption is strong, the index is uncertain too, even at long wavelengths. In a magnet one shift for all transitions is crude, and those within an ion's own shell, which colour many such crystals, are missing. Its magnetic order, with its orbitals, has less symmetry than the given structure, and so adds to any difference between polarisations. Domains, or warmth, would average that part out. Local fields, which are strong in a molecule or a molecular ion, would lower the index most along its bonds, and can halve the birefringence, though they hardly changed a carbonate's. With Pu, spin–orbit coupling could lower the edge by anything from almost nothing to about 1.2 eV, and no value from this spectrum is corrected for that. If p, d or f levels of Pu form a band edge, spin–orbit coupling mixes them, which can brighten a weak or forbidden transition, though not one that parity forbids. r²SCAN misplaces the f levels of Pu, so the transitions from or to them are unreliable.", "The remaining notes are on the crystal's structure and ground state.", "The ground state's moments on plutonium are the spins alone, without the orbital moments that spin–orbit coupling brings. The real moments on plutonium, and their order, may be quite different, or they may vanish.", "Its opposed Pu moments are equal, as in an antiferromagnet, and it counts as ferrimagnetic only because the cell that was calculated lacks the symmetry that relates their sites in the structure that is given.", "In its magnetic order, a distortion shifts atoms by up to 0.03 Å, which is averaged out in the structure that is given."]}, "run_times": {"this_property": ["HSE06 single point with band energies, 2 runs (80 atoms, 9 k-points, bands at 2 k-points, spin-polarised): 58 to 69 min each on 32 vCPUs (Intel Xeon).", "PBEsol+U single point, with its SCF unconverged (80 atoms, 4 k-points, spin-polarised): 15 min on 4 vCPUs (Intel Xeon).", "PBEsol+U single point (80 atoms, 4 k-points, spin-polarised): 8.3 min on 16 vCPUs (Intel Xeon).", "PBEsol+U search for the lowest filling of the orbitals, with its SCF unconverged (80 atoms, 4 k-points, spin-polarised, light settings): 8.1 min on 4 vCPUs (Intel Xeon).", "r²SCAN single point with independent-particle optics, with its SCF unconverged, 2 runs (80 atoms, 50 k-points, spin-polarised): 20 min (1 k-point for the optics, 194 empty bands) and 25 min (307 empty bands) on 16 vCPUs (AMD EPYC).", "r²SCAN single point with independent-particle optics (80 atoms, 50 k-points, 307 empty bands, k·p interpolation between the k-points, spin-polarised): 95 min on 16 vCPUs (AMD EPYC).", "r²SCAN single point with independent-particle optics (80 atoms, 50 k-points, 1 k-point for the optics, 194 empty bands, spin-polarised): 23 min on 32 vCPUs (AMD EPYC).", "Together these used 121 vCPU-hours."]}}